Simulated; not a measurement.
{"formula": "Sr3Ga3TaSi2O14", "space_group": "P321", "property": "the electronic and static permittivities, Born charges and optical vibrations at Γ", "method": {"name": "the dielectric response, starting from the crystal as relaxed in LDA", "program": "our DFT code", "run_in": "LDA", "as_run": ["Our DFT code calculated the response to a field and the vibrations at Γ by perturbation theory in LDA, for the relaxed crystal."], "by_quantity": ["birefringence: LDA, of the electrons alone, at long wavelengths; in size", "refractive index: LDA, of the electrons alone, at long wavelengths"], "in_general": "Perturbation theory gives the electronic permittivity and, except in most magnets, the Born charges. Where it can't take the ground state's functional, another stands in. Harmonic vibrations give the ions' part. Against measurements, r²SCAN's electronic permittivity was typically 5% off (HSE06's 2%), at worst 31% high or 66% low, and the top frequency 3%. Across 120 crystals, r²SCAN's static permittivity was typically 4% off below 20, and 21% above. Our DFT code gives the electrons' response and force constants. A repeat uses VASP. Our own scripts take slopes where runs give only forces or Berry phases, impose symmetry and sum rules, find the modes, and apply Gonze and Lee's formulas."}, "notes": ["Our DFT code calculated the response to a field and the vibrations at Γ by perturbation theory in LDA, for the relaxed crystal."], "values": {"electronic_permittivity": 3.5, "static_permittivity": 15.4, "refractive_index": 1.871, "birefringence": 0.071, "lowest_optical_vibration_at_Γ_in_cm⁻¹": 61, "highest_vibration_at_Γ_without_the_longitudinal_shift_in_cm⁻¹": 995, "highest_vibration_at_Γ_with_the_longitudinal_shift_in_cm⁻¹": 1028}, "structure": {"cell": {"a": 8.181, "c": 5.015}, "sites": [["Sr", "3e", 0.4288, 0, 0], ["Ga", "3f", 0.7476, 0, 0.5], ["Ta", "1a", 0, 0, 0], ["Si", "2d", "1/3", "2/3", 0.5378], ["O", "2d", "1/3", "2/3", 0.2199], ["O", "6g", 0.0903, 0.2226, 0.233], ["O", "6g", 0.1657, 0.6933, 0.6749]], "relaxed_in": "LDA", "starting_structure": "a measured one from the Crystallography Open Database"}, "notes_on_the_results": {"notes": ["Electronic permittivity ε∞, with the ions held: 3.41 in the plane of a and b and 3.68 along c, with a mean of 3.50. Well below the gap and above the vibrations, the mean gives a refractive index of 1.871, and the birefringence is 0.071, with the higher index for a field along c.", "Born charges in e, as means over directions, with their range over an element's sites: Sr +2.54, Ga +2.97, Ta +5.89, Si +3.12, O −2.21 to −1.83.", "Static permittivity, with the ions free and the cell held: 11.9 in the plane of a and b and 22.3 along c, with a mean of 15.4. Of the 11.9 that the ions add to the mean, 3.31 comes from the vibration at 61 cm⁻¹ (kinetic energy 69% O and 23% Sr) and 2.11 from that at 183 cm⁻¹ (57% O, 20% Ga and 16% Sr). The polar vibrations' mean frequency, weighted by what each adds and taken over inverse squares, is 99 cm⁻¹.", "Optical vibrations at Γ, without the longitudinal shift, run from 61 to 995 cm⁻¹, and number 66. The lowest one's kinetic energy is 69% O and 23% Sr, and the highest one's 57% O and 43% Si. With the field that a long polar wave brings, the highest frequency in any direction is 1028 cm⁻¹."]}, "run_times": {"this_calculation": ["Our DFT code, LDA DFPT Γ-point phonons, permittivity and Born charges with their ground state (23 atoms, 36 k-points, 36-point k-mesh for the density and further k-points of its own for the field's response): 33 s on 16 vCPUs (AMD EPYC)."]}}